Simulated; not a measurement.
{"formula": "FeCo2ZnC", "space_group": "C2/m", "property": "orbital make-up of the electronic states", "method": {"name": "r²SCAN, with Löwdin's projections of the states", "program": "our DFT code", "known_error": "In our tests on 61 crystals, our DFT code and VASP agreed within 0.05 eV on a centre and 1 point on a share nine times in ten, but another choice of orbitals often changes a share by 10 to 60% of itself, and typically moves a centre by 0.1 eV, or by 0.3 for an early metal's d and 0.7 for a metal's p."}, "notes": ["Our DFT code projects the states on free atoms' orbitals, made orthogonal by Löwdin's method, and our own script averages over energy, so counts and shares are approximate.", "A shell's centre is the mean energy of the middle 80% of its filled states, over all its element's atoms, and its marks are the means around their 10% and 90% points. Its count includes its share of the bonds, so a formally empty shell has one too.", "In our tests against measurement (in arXiv:1505.05245 and arXiv:2007.11150), r²SCAN put the d states of Zn and Cd 1.6 to 3.2 eV too high.", "Energies are from the Fermi level, and states are counted down to −12 eV, or −17 for Zn 3d and C 2p. A shell may have gaps between its marks, so its centre is a mean and needn't be a level. Weight in a distant band can pull a mark far out, and the centre too.", "Densities of states are of both spins, and are converged to about 5%, except beside narrow peaks and in dips. Those at the Fermi level are averaged over about 0.1 eV, so beside a steep edge they take in its tail.", "The rest of the states lies in shells that aren't named, such as most elements' outer s, or in no orbital, as between the atoms. Most metals' empty p shells aren't projected on, so their neighbours' counts and shares take in part of that weight.", "The remaining notes are on the crystal's structure and ground state.", "r²SCAN puts the magnetic metals Cr, Fe and Co too low in energy beside many of their compounds, so one that has been made can seem unstable, most of all where that element is among its competing phases.", "r²SCAN can give a metal moments that are too large, or that the real one lacks, and can choose the wrong order."], "caution": "The crystal's structure or ground state is in some doubt; see the notes after the results.", "values": {"filled_shells": {"Fe 3d": {"electrons_per_atom": 6.7, "centre_eV": -2.86, "lower_mark_eV": -5.6, "upper_mark_eV": -0.8}, "Co 3d": {"electrons_per_atom": 7.7, "centre_eV": -2.57, "lower_mark_eV": -5.2, "upper_mark_eV": -0.8}, "Zn 3d": {"electrons_per_atom": 10.0, "centre_eV": -7.3, "lower_mark_eV": -7.6, "upper_mark_eV": -6.8}, "C 2p": {"electrons_per_atom": 3.6, "centre_eV": -5.67, "lower_mark_eV": -7.8, "upper_mark_eV": -2.4}}, "states_at_the_fermi_level_per_eV_per_atom": 0.33, "mean_states_per_eV_per_atom_in_ranges_from_the_fermi_level": {"−1.5 to 0 eV": 0.82, "−0.3 to 0 eV": 0.58, "0 to 0.3 eV": 0.35, "0 to 1.5 eV": 0.65}, "shares_at_the_fermi_level_percent": {"Co 3d": 55, "Fe 3d": 30, "C 2p": 4, "the rest": 10}, "states_at_the_fermi_level_per_eV_per_atom_of_its_element": {"Fe 3d": 0.49, "Co 3d": 0.45, "Zn 3d": 0.008, "C 2p": 0.066}}, "structure": {"cell": {"a": 5.321, "b": 5.383, "c": 3.795, "beta": 93.31}, "sites": [["Fe", "2a", 0, 0, 0], ["Co", "4f", 0.25, 0.25, 0.5], ["Zn", "2b", 0, 0.5, 0], ["C", "2c", 0, 0, 0.5]], "relaxed_in": "r²SCAN", "starting_structure": "a calculated one from the Alexandria database"}, "ground_state": {"method": "r²SCAN", "program": "our DFT code", "energy_above_hull_meV_per_atom": 211, "magnetic_order": "antiferromagnetic", "kind_of_order_is_decided_in_this_method": false}, "notes_on_the_results": {"notes": ["Within 1.5 eV of the Fermi level the density of states, per eV and atom and averaged over about 0.1 eV, is highest (1.37) at −1.40 eV. Within 1.5 eV of the Fermi level it is lowest (0.30) at +0.10 eV.", "The remaining notes are on the crystal's structure and ground state.", "The crystal's relaxation began in space group P4/mmm with 5 atoms in the primitive cell, and didn't keep that symmetry.", "The magnetic order is undecided, since the lowest states are too close to rank with confidence.", "Against the structure on which the magnetic orders were first compared, the lowest one's relaxation strains the crystal by up to 2.9%."]}, "run_times": {"this_property": ["Our DFT code, r²SCAN single point with density of states (10 atoms, 8×8×8 k-mesh, 15×15×15 k-mesh for the density of states, spin-polarised): 3.1 min on 16 vCPUs (AMD EPYC)."]}}